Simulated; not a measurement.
{"formula": "ScCrZn4", "space_group": "F-43m", "property": "electric field gradients and quadrupole couplings", "method": {"name": "r²SCAN", "program": "dft", "known_error": "In our tests on 74 crystals, none a known magnet or with a U, 83 quadrupole couplings lay typically 10% from the measured ones, but small ones can be far off, and in four salts with nearly degenerate d orbitals Fe's Mössbauer splittings were mostly 1.6 to 3 times too large."}, "notes": ["The gradients are for atoms at rest. Vzz is the tensor's principal value of largest size. A coupling is the size of eQVzz/h, for the isotope's tabulated quadrupole moment Q (Stone, IAEA, INDC(NDS)-0833, 2021).", "The gradients are those of the magnetic state, whose order, uneven filling of the orbitals or slight distortion can give a site a gradient or an asymmetry that the structure's symmetry forbids. Where it makes a site's atoms differ, the largest is given. An NQR line leaves out the hyperfine field of that order, which would split it.", "The remaining notes are on the crystal's structure and ground state.", "r²SCAN puts the magnetic metals Cr, Fe and Co too low in energy beside many of their compounds, so one that has been made can seem unstable, most of all where that element is among its competing phases.", "r²SCAN can give a metal moments that are too large, or that the real one lacks, and can choose the wrong order."], "structure": {"cell": {"a": 7.155}, "sites": [["Sc", "4a", 0, 0, 0], ["Cr", "4c", 0.25, 0.25, 0.25], ["Zn", "16e", 0.6247, 0.6247, 0.6247]], "relaxed_in": "r²SCAN", "starting_structure": "a calculated one from the Alexandria database"}, "values": {"sites": {"Sc": {"Vzz_1e21_V_per_m2": 0.0}, "Cr": {"Vzz_1e21_V_per_m2": 0.0}, "Zn": {"Vzz_1e21_V_per_m2": 0.3, "asymmetry": 0.0, "Vzz_axis": "along ⟨111⟩", "isotope": "67Zn", "quadrupole_coupling_size_MHz": 0.883, "highest_NQR_line_MHz": 0.265}}}, "ground_state": {"method": "r²SCAN", "program": "dft", "energy_above_hull_meV_per_atom": 11, "magnetic_order": "ferromagnetic"}, "notes_on_the_results": {"notes": ["Among the atoms of Zn, Vzz lies along 4 different directions."]}, "run_times": {"this_property": ["r²SCAN single point with electric field gradients (6 atoms, 16×16×16 k-mesh, spin-polarised): 23 s on 16 vCPUs (AMD EPYC).", "r²SCAN single point with electric field gradients (6 atoms, 13×13×13 k-mesh, spin-polarised): 92 s on 4 vCPUs (Intel Xeon).", "Together these used 12 vCPU-minutes."]}}